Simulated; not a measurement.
{"formula": "CrRh12Pt3", "space_group": "P4/mmm", "property": "magnetic ground state among collinear orders", "method": {"name": "r²SCAN", "program": "dft", "known_error": "On metals of V to Ni other than oxides and halides in our tests, it told rightly whether a magnet has a net moment or is an antiferromagnet in 82 of 96, made strong magnets' net moments 14% too large on average, and gave moments to 13 of 22 that have no magnetic order. Its competing phases and elements may have used any of our builds. Put on one zero, their energies agreed within 0.13 meV per atom in nine of ten, but about one magnetic run in fifty ended in another state."}, "notes": ["The moments are spins alone, and a site's is that within a sphere whose radius is about 0.4 of its atom's shortest bond.", "A label such as Rh1 counts that element's sites, in the structure's order.", "The values with spin–orbit coupling rest on a further run, with no atom moved and the spins started along c. All the others leave it out.", "The polarisation is averaged over about 0.1 eV.", "Moments that are too large can reverse the polarisation's sign, as they do in iron.", "r²SCAN puts the magnetic metals Cr, Fe and Co too low in energy beside many of their compounds, so one that has been made can seem unstable, most of all where that element is among its competing phases.", "r²SCAN can give a metal moments that are too large, or that the real one lacks, and can choose the wrong order."], "caution": "Some of these results are doubtful; see the notes after them.", "structure": {"cell": {"a": 3.82, "c": 15.314}, "sites": [["Cr", "1a", 0, 0, 0], ["Rh", "1c", 0.5, 0.5, 0], ["Rh", "1d", 0.5, 0.5, 0.5], ["Rh", "2h", 0.5, 0.5, 0.2476], ["Rh", "4i", 0, 0.5, 0.1211], ["Rh", "4i", 0, 0.5, 0.3745], ["Pt", "1b", 0, 0, 0.5], ["Pt", "2g", 0, 0, 0.2498]], "relaxed_in": "r²SCAN", "starting_structure": "a calculated one from the Alexandria database"}, "values": {"magnetic_order": "ferrimagnetic", "kind_of_order_is_decided_in_this_method": true, "net_moment_μB_per_formula_unit": 0.0, "site_moments_μB": {"Cr": 2.57, "Rh1": -0.28, "Rh3": -0.27, "Rh4": -0.33, "Rh5": -0.08, "Pt2": -0.16}, "spin_polarisation_at_fermi_level_percent": 3, "with_spin_orbit": {"sizes_of_spin_moments_μB": {"Cr": 2.57, "Rh": {"from": 0.02, "to": 0.32}, "Pt": {"from": 0.02, "to": 0.13}}, "net_spin_moment_μB_per_formula_unit": 0.47}, "without_it_on_the_same_k_points": {"sizes_of_spin_moments_μB": {"Cr": 2.58, "Rh": {"from": 0.05, "to": 0.34}, "Pt": {"from": 0.02, "to": 0.16}}, "net_spin_moment_μB_per_formula_unit": 0.15}, "list_of_orders": [{"order": "parallel spins on Cr", "energy_meV_per_magnetic_atom": 0}, {"order": "spins opposed in none of the Cr–Cr pairs at 3.82 Å and all at 15.31 Å", "energy_meV_per_magnetic_atom": 9.8}, {"order": "spins opposed in all of the Cr–Cr pairs at 3.82 Å and all at 15.31 Å", "energy_meV_per_magnetic_atom": 57}, {"order": "spins opposed in all of the Cr–Cr pairs at 3.82 Å and none at 15.31 Å", "energy_meV_per_magnetic_atom": 67}]}, "ground_state": {"method": "r²SCAN", "program": "dft", "energy_above_hull_meV_per_atom": 27}, "notes_on_the_results": {"notes": ["By their coarse meshes of k-points, the list's energies can be several meV off.", "The sites' moments are cancelled by an opposed spin that is spread over the other atoms and between them.", "This is the lowest state found from nine collinear starts. The list's distances and energies, per Cr, are from rougher runs with fewer k-points, on the structure relaxed from parallel spins. With the full k-points, and relaxed only where that promised a gain, the best other state whose large spins aren't parallel lies 11.9 meV per Cr higher. The list leaves out further states, from +73 up."]}}